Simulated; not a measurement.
{"formula": "Ti5CoPd4", "space_group": "Pmm2", "property": "electric field gradients and quadrupole couplings", "method": {"name": "r²SCAN", "program": "our DFT code", "known_error": "In our tests on 74 crystals, none a known magnet or with a U, 83 quadrupole couplings lay typically 10% from the measured ones, but small ones can be far off, and in four salts with nearly degenerate d orbitals Fe's Mössbauer splittings were mostly 1.6 to 3 times too large."}, "notes": ["The gradients are for atoms at rest. Vzz is the tensor's principal value of largest size. A coupling is the size of eQVzz/h, for the isotope's tabulated quadrupole moment Q (Stone, IAEA, INDC(NDS)-0833, 2021). A site's number counts its element's sites in the structure's order.", "The gradients are those of the magnetic state, whose order, uneven filling of the orbitals or slight distortion can give a site a gradient or an asymmetry that the structure's symmetry forbids. Where it makes a site's atoms differ, the largest is given. An NQR line leaves out the hyperfine field of that order, which would split it.", "The remaining notes are on the crystal's structure and ground state.", "r²SCAN puts the magnetic metals Cr, Fe and Co too low in energy beside many of their compounds, so one that has been made can seem unstable, most of all where that element is among its competing phases.", "r²SCAN can give a metal moments that are too large, or that the real one lacks, and can choose the wrong order."], "caution": "Some of these results are doubtful; see the notes after them.", "values": {"sites": {"Ti1": {"Vzz_1e21_V_per_m2": 0.6, "asymmetry": 0.91, "isotope": "49Ti", "quadrupole_coupling_size_MHz": 3.55, "highest_NQR_line_MHz": 0.694}, "Ti2": {"Vzz_1e21_V_per_m2": -0.41, "asymmetry": 0.75, "isotope": "49Ti", "quadrupole_coupling_size_MHz": 2.47, "highest_NQR_line_MHz": 0.498}, "Ti3": {"Vzz_1e21_V_per_m2": -0.19, "asymmetry": 0.74, "isotope": "49Ti", "quadrupole_coupling_size_MHz": 1.16, "highest_NQR_line_MHz": 0.233}, "Co": {"Vzz_1e21_V_per_m2": -1.28, "asymmetry": 0.48, "Vzz_axis": "along a (towards a neighbouring Co)", "isotope": "59Co", "quadrupole_coupling_size_MHz": 12.9, "highest_NQR_line_MHz": 2.71}, "Pd1": {"Vzz_1e21_V_per_m2": 0.61, "asymmetry": 0.33, "isotope": "105Pd", "quadrupole_coupling_size_MHz": 9.73, "highest_NQR_line_MHz": 2.86}, "Pd2": {"Vzz_1e21_V_per_m2": -2.07, "asymmetry": 0.4, "isotope": "105Pd", "quadrupole_coupling_size_MHz": 33.0, "highest_NQR_line_MHz": 9.61}}}, "structure": {"cell": {"a": 2.871, "b": 14.27, "c": 3.684}, "sites": [["Ti", "1a", 0, 0, 0], ["Ti", "2g", 0, 0.2026, 0.0002], ["Ti", "2g", 0, 0.4087, 0.9965], ["Co", "1d", 0.5, 0.5, 0.4886], ["Pd", "2h", 0.5, 0.1011, 0.5], ["Pd", "2h", 0.5, 0.3035, 0.5017]], "relaxed_in": "r²SCAN", "starting_structure": "a calculated one from the Alexandria database"}, "ground_state": {"method": "r²SCAN", "program": "our DFT code", "energy_above_hull_meV_per_atom": 60, "magnetic_order": "antiferromagnetic"}, "notes_on_the_results": {"notes": ["By Löwdin's projections, Co's d orbitals hold 7.79 electrons, and dxy + dx²−y² − (dxz + dyz)/2 − dz² is −0.04, with z along the axis of Vzz. These counts move charge from anions to cations, so they compare only between sites with like neighbours, and to about 0.03 electron. A positive imbalance makes Vzz more positive, but uneven p orbitals, which aren't counted, often outweigh it.", "The gradient at Pd1 and Pd2 is what is left of large parts that cancel. In our repeats of gradients over 0.3 × 10²¹ V/m² that passed our other checks, our DFT code's and VASP's sizes differed by over a quarter at 3 of 36 sites of Pd and 12 of 55 of Pt.", "At Ti1, Ti2, Ti3, Pd1 and Pd2, a coarser mesh of k-points may change the gradient by up to a quarter, or by 0.04 × 10²¹ V/m² where it is small.", "Where the asymmetry is near 1, Vzz's sign and axis say little.", "The remaining notes are on the crystal's structure and ground state.", "The crystal's structure is within 0.1 Å of space group Pmmm.", "The crystal's relaxation began in space group P4/mmm with 10 atoms in the primitive cell, and didn't keep that symmetry.", "Against the structure on which the magnetic orders were first compared, the lowest one's relaxation strains the crystal by up to 12.6%."]}, "run_times": {"this_property": ["Our DFT code, r²SCAN single point with electric field gradients, 2 runs (20 atoms, spin-polarised): 3.2 min (324 k-points) and 5.9 min (672 k-points) on 16 vCPUs (AMD EPYC).", "Our DFT code, r²SCAN single point (20 atoms, 288 k-points, spin-polarised): 4.0 min on 16 vCPUs (AMD EPYC).", "Together these used 3.5 vCPU-hours."]}}